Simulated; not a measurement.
{"formula": "BaPd2P2", "space_group": "P4/mmm", "property": "electron–phonon coupling and superconductivity", "method": {"name": "Harmonic phonons and their coupling to the electrons by linear response in r²SCAN, without spin–orbit coupling, and then the isotropic Eliashberg equations, with an assumed μ* of 0.13, the conventional value (arXiv:cond-mat/9604124), which we take at the phonons' root mean square energy", "program": "dft", "known_error": "In our tests on 39 superconductors it gave 0.3 to 5.5 times the measured transition temperature, and typically 1.3 times, on 20 its λ was typically 1.5 times the value inferred from experiment, and a few metals that hardly superconduct, or don't, got transitions of up to 12 K."}, "notes": ["The mesh of phonons stands for a supercell 11 Å wide. The electrons' smearing of 0.4 eV, with which the phonons were calculated, can hide a weak charge-density wave. For the sums over the Fermi surface, the phonons and their coupling were interpolated onto a much denser mesh.", "A transition temperature of zero means that none was found down to 0.1 K."], "caution": "Some of these results are doubtful; see the notes after them.", "structure": {"cell": {"a": 4.277, "c": 5.727}, "sites": [["Ba", "1a", 0, 0, 0], ["Pd", "2e", 0, 0.5, 0.5], ["P", "2h", 0.5, 0.5, 0.2931]], "relaxed_in": "r²SCAN", "starting_structure": "a calculated one from the Materials Project"}, "values": {"electron_phonon_coupling_lambda": 0.33, "lambda_by_the_element_that_moves": {"Ba": 0.06, "Pd": 0.16, "P": 0.11}, "three_lowest_branches_share_of_lambda_percent": 27, "most_strongly_coupled_share_of_the_zone_that_gives_half_of_lambda_percent": 36, "superconducting_temperature_K": 0.0, "superconducting_temperature_at_other_mu_star_K": {"0.10": 0.17, "0.16": 0}, "superconducting_temperature_anisotropic_K": 0.0, "sommerfeld_coefficient_with_phonon_enhancement_mJ_per_K2_per_mol_of_formula_units": 3.1, "states_of_both_spins_at_fermi_level_per_eV_per_atom": 0.2, "plasma_energy_eV": 4.5, "root_mean_square_fermi_speed_1e6_m_per_s": 0.9, "coupling_weighted_logarithmic_mean_phonon_energy_meV": 14, "coupling_weighted_root_mean_square_phonon_energy_meV": 21, "lambda_times_mean_square_phonon_energy_meV2": 150, "phonon_energy_below_which_half_of_lambda_lies_meV": 11, "highest_phonon_energy_meV": 46}, "ground_state": {"method": "r²SCAN", "program": "dft", "energy_above_hull_meV_per_atom": 0, "magnetic_order": "none"}, "notes_on_the_results": {"notes": ["With an eighth of the points on the mesh for the Fermi surface, λ comes out 3% lower. The full mesh's density of states is within 3% of the converged one. The phonons' own mesh wasn't refined. At q = (0.5, 0, 0), q = (0.5, 0, 0.5), q = (0.5, 0.5, 0) and q = (0.5, 0.5, 0.5) in the reciprocal axes of the cell that is given, where a distortion would double the primitive cell, the phonons are merely interpolated, so an instability there could be missed.", "The remaining notes are on the crystal's structure and ground state.", "Learned potentials relaxed some other structures of this formula and put them higher, and DFT didn't calculate them, so one may still be lower."]}, "run_times": {"this_property": ["r²SCAN single point, 2 runs (5 atoms): 8 s (96 k-points) and 14 s (768 k-points) on 4 vCPUs (AMD EPYC).", "r²SCAN relaxation (5 atoms, 360 k-points, 3 steps): 13 s on 4 vCPUs (AMD EPYC).", "r²SCAN DFPT electron–phonon coupling with its ground state, Boltzmann resistivity and Eliashberg equations (5 atoms, 486 k-points, 18-point q-mesh, 9,216-point fine k- and q-mesh): 19 min on 60 vCPUs (Intel Xeon).", "Together these used 19 vCPU-hours."]}}